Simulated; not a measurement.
{"formula": "Cu4Au3Ge", "space_group": "P4/mmm", "property": "optical response and colour of a metal", "method": {"name": "r²SCAN", "program": "dft", "known_error": "In our tests on 21 metals, its reflectance near 633 nm missed the measured one by 4 percentage points in the median, but by 19 to 28 in copper, TiN and AuAl₂, and in an earlier test by 38 in VN."}, "notes": ["The spectrum is that of independent particles, without local fields or spin–orbit coupling. The free electrons' damping isn't calculated, but taken as 0.1 eV. The transitions between bands are smeared by 0.1 eV, and their lifetimes, which would smooth peaks and dips, are left out.", "A reflectance is a flat surface's at normal incidence, and the colour is that of its mirror reflection in daylight. They and ε are means over polarisations. The film is free-standing and has that mean ε, and the sunlight is AM1.5G. The sphere is far smaller than the wavelength, and a value for a range is a mean over photon energy.", "r²SCAN puts the filled d bands of Cu and Au too high, so any transitions from them begin too low, in a true metal by some tenths of an eV.", "The lowest plasmon is taken as the first energy at which ε₁ rises through zero with an ε₂ under 2, or under 5 if that zero is sharp."], "structure": {"cell": {"a": 3.202, "c": 11.239}, "sites": [["Cu", "2g", 0, 0, 0.1274], ["Cu", "2g", 0, 0, 0.3841], ["Au", "1c", 0.5, 0.5, 0], ["Au", "2h", 0.5, 0.5, 0.2539], ["Ge", "1d", 0.5, 0.5, 0.5]], "relaxed_in": "r²SCAN", "starting_structure": "a calculated one from the Alexandria database"}, "values": {"unscreened_plasma_energy_of_free_electrons_eV": 7.13, "least_unscreened_plasma_energy_over_polarisations_eV": 6.93, "polarisation_of_plasmon_and_onset": "none, as they are those of the mean ε", "lowest_plasmon_eV": null, "interband_onset_eV": null, "reflectance_percent": {"450 nm": 56, "550 nm": 67, "633 nm": 76, "650 nm": 78}, "permittivity_at_633_nm": {"ε1": -15, "ε2": 11}, "interband_ε2": {"0.5 eV": 131, "0.75 eV": 82, "1 eV": 41, "1.25 eV": 21, "1.5 eV": 13, "2 eV": 9.7, "3 eV": 9.3, "5 eV": 6.2}, "plasmonic_quality_−ε1/ε2_at_633_nm": 1.4, "colour_CIELAB": {"L*": 86, "a*": 3, "b*": 9, "C*": 10}, "sunlight_absorbed_by_an_opaque_piece_percent": 23, "daylight_through_a_10_nm_film_percent": 34, "width_of_hyperbolic_range_eV": 0.0, "absorption_of_a_small_sphere_in_water_um2_per_um3": {"400 to 700 nm": 21, "700 to 1350 nm": 2.0}, "mean_interband_ε2_from_800_to_2500_nm": 53}, "ground_state": {"method": "r²SCAN", "program": "dft", "energy_above_hull_meV_per_atom": 57, "magnetic_order": "none"}, "notes_on_the_results": {"notes": ["The free electrons' plasma energy is 7.13 eV (7.2 across c and 6.9 along c). The mean ε₁ first rises through zero at 9.69 eV, but with an ε₂ of 2.6 that is too damped to count as a plasmon. With such a loss a zero counts only if its width is under a fifth of its energy, and this one's width is more than that energy. The mean ε has no plasmon up to 22 eV.", "Up to 8 eV, the mean ε₂ of the transitions between bands has a local peak of 134 at 0.5 eV. It is already over 1 at 0.3 eV, the lowest energy that is looked at, so no onset is given.", "At 633 nm, depending on the polarisation, it reflects 78% across c and 72% along c, a contrast of 6 points.", "The absorption of a small sphere of it in water has no strong, clear peak between 0.5 and 5 eV, but rises to 78 μm² per μm³ by 5 eV. The sphere's plasmon needs ε₁ near −3.5 and a small ε₂."]}, "run_times": {"this_property": ["r²SCAN single point with independent-particle optics (8 atoms, 512 k-points, 128-point k-mesh for the optics, 112 bands, k·p interpolation between the k-points): 59 s on 4 vCPUs (AMD EPYC)."]}}